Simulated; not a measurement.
{"formula": "Ga7Te10", "space_group": "R32", "property": "lattice thermal conductivity", "of": {"temperature_K": 300}, "method": {"name": "the phonons' Boltzmann equation with three-phonon, four-phonon and isotope scattering, and wave-like tunnelling between branches, on forces from r²SCAN+rVV10", "program": "The DFT code, phono3py 4.13 and FourPhonon 1.3, with our own scripts for the force constants", "known_error": "In our test of r²SCAN near 300 K on 44 crystals that are bonded in three dimensions, it lay typically 13% above single crystals' measured values and 50% above polycrystals', and one in ten was off by a factor of 2."}, "notes": ["The conductivity is a mean over directions, for the perfect lattice as it is at 0 K, whether or not that survives to this temperature.", "The force constants were fitted to the forces in 48 randomly displaced supercells, with Born charges found by perturbation theory with r²SCAN.", "The strongest bonds set the cubic forces' share, which says little of a loosely held atom.", "The carriers' medians are weighted by the heat that each mode carries, and that of the free path needn't be the product of the other two. These medians follow whichever modes still carry the heat, so more scattering can raise them.", "Branches are counted from the lowest at each wavevector.", "The phonons' mesh has 225 wavevectors, and a listed mode's share of the heat is that of all its equivalent wavevectors together. The modes nearest Γ also stand for the longer waves that the mesh misses, so their shares, and those of the lowest frequencies, depend on the mesh. The four-phonon rates are sampled at random, so the lifetime and share of a mode that is scattered mostly that way can be far off.", "Tunnelling between branches is in the conductivity, and is left out of the shares of the heat and of the medians.", "The grains' walls are taken to scatter every phonon. The values by axis within one grain have the bulk crystal's tunnelling.", "An element's sites are numbered in the order in which the structure lists them.", "Wavevectors q are in the reciprocal axes of the conventional cell.", "The values leave out spin–orbit coupling.", "The remaining notes are on the crystal's structure and ground state.", "Without spin–orbit coupling, a narrow gap in r²SCAN+rVV10 of a compound of Sb, Te, Hg or Tl can be too wide as well as too narrow."], "values": {"conductivity_W_per_m_K": 1.2, "conductivity_by_axis_W_per_m_K": {"a": 1.0, "b": 1.0, "c": 1.6}, "isotopically_pure_conductivity_W_per_m_K": 1.2, "conductivity_in_100_nm_grains_W_per_m_K": 0.65, "conductivity_by_axis_within_one_100_nm_grain_W_per_m_K": {"a": 0.5, "b": 0.5, "c": 0.95}, "frequency_below_which_heat_is_carried_in_100_nm_grains_cm-1": {"50%": 24, "90%": 69}, "percent_of_heat_by_the_lowest_three_branches_in_100_nm_grains": 65, "lattice_thermal_diffusivity_mm2_per_s": 0.96, "isochoric_heat_capacity_MJ_per_m3_K": 1.27, "heat_carriers": {"median_free_path_nm": 90, "median_speed_km_per_s": 1.6, "median_lifetime_ps": 57, "percent_of_heat_capacity_that_carries_half_the_heat": 0.25}, "frequency_below_which_heat_is_carried_cm-1": {"50%": 16, "90%": 51}, "percent_of_heat_by_frequency_cm-1": {"0 to 10": 16, "10 to 20": 40, "20 to 30": 25, "30 to 40": 5, "40 to 50": 4, "50 to 60": 3, "60 to 70": 2, "70 to 80": 2, "over 80": 3}, "percent_of_heat_by_branch": {"1": 25, "2": 35, "3": 21, "4": 3, "5": 1, "6": 1, "7 to 102": 15}, "modes_that_carry_the_most_heat": [{"branch": 3, "at": "q = (1/5, 0, 0)", "equivalent_wavevectors": 6, "frequency_cm-1": 15, "speed_km_per_s": 2.6, "lifetime_ps": 90, "percent_of_heat": 9.4}, {"branch": 2, "at": "q = (1/5, 0, 0)", "equivalent_wavevectors": 6, "frequency_cm-1": 9, "speed_km_per_s": 1.6, "lifetime_ps": 220, "percent_of_heat": 9.1}, {"branch": 1, "at": "q = (1/5, 0, 0)", "equivalent_wavevectors": 6, "frequency_cm-1": 9, "speed_km_per_s": 1.6, "lifetime_ps": 160, "percent_of_heat": 6.7}, {"branch": 2, "at": "q = (0, 1/5, 1/3)", "equivalent_wavevectors": 6, "frequency_cm-1": 15, "speed_km_per_s": 1.7, "lifetime_ps": 98, "percent_of_heat": 4.3}, {"branch": 1, "at": "q = (0, 1/5, 1/3)", "equivalent_wavevectors": 6, "frequency_cm-1": 13, "speed_km_per_s": 1.6, "lifetime_ps": 100, "percent_of_heat": 4.0}, {"branch": 2, "at": "q = (0, 0, 1/3)", "equivalent_wavevectors": 2, "frequency_cm-1": 11, "speed_km_per_s": 1.8, "lifetime_ps": 170, "percent_of_heat": 3.8}, {"branch": 1, "at": "q = (1/5, 0, 1/3)", "equivalent_wavevectors": 6, "frequency_cm-1": 15, "speed_km_per_s": 1.6, "lifetime_ps": 85, "percent_of_heat": 3.5}, {"branch": 2, "at": "q = (1/5, 0, 1/3)", "equivalent_wavevectors": 6, "frequency_cm-1": 15, "speed_km_per_s": 1.7, "lifetime_ps": 70, "percent_of_heat": 3.1}], "heat_capacity_weighted_anharmonic_linewidth_percent_of_frequency": 1.1, "cubic_forces_at_classical_thermal_displacements_percent_of_harmonic": 19, "four_phonon_percent_of_heat_carrying_phonons_scattering": 18, "tunnelling_percent_of_conductivity": 8}, "structure": {"cell": {"a": 14.389, "c": 17.886}, "sites": [["Ga", "6c", 0, 0, 0.069], ["Ga", "18f", 0.0042, 0.4166, 0.7488], ["Ga", "18f", 0.0787, 0.1929, 0.2691], ["Te", "6c", 0, 0, 0.332], ["Te", "9d", 0.5872, 0, 0], ["Te", "9e", 0.1717, 0, 0.5], ["Te", "18f", 0.0316, 0.4665, 0.3954], ["Te", "18f", 0.0532, 0.8621, 0.1279]], "relaxed_in": "r²SCAN+rVV10", "starting_structure": "a measured one from the Crystallography Open Database"}, "ground_state": {"method": "r²SCAN+rVV10", "program": "dft", "energy_above_hull_meV_per_atom": 0, "magnetic_order": "none"}, "notes_on_the_results": {"notes": ["The conductivity would be 27% higher without four-phonon scattering, and unchanged in the relaxation-time approximation.", "Our own correction for the longest sound waves, which phono3py's mesh samples poorly, gives 20% of the conductivity.", "Tunnelling isn't calculated again for the mean values without four-phonon scattering, with one isotope of each element and in grains, but is held at 0.09 W/(m K).", "By the fitted force constants, the lowest optical mode at Γ is 30 cm⁻¹, with 96% of its kinetic energy on Te (56% on Te2 and 33% on Te3); and the lowest mode of the waves that double the cell, at q = (0, 1/2, 1), is 23 cm⁻¹, with 86% of its kinetic energy on Te (41% on Te2 and 19% on Te3) and 14% on Ga. Under 40 cm⁻¹ the fit can be off by tens of cm⁻¹, and can hide a weak instability.", "A separate calculation of its harmonic spectrum, by frozen waves, found no imaginary mode at its own wavevectors."]}, "run_times": {"this_property": ["Drawing of randomly displaced supercells: 2 s on 4 vCPUs (AMD EPYC).", "r²SCAN+rVV10 single point, 52 runs: from 42 s (136 atoms, 2 k-points) to 2.5 min (170 atoms, 4 k-points) on 16 vCPUs (AMD EPYC), summing to 59 min.", "r²SCAN DFPT permittivity and Born charges with their ground state (34 atoms, 3×3×3 k-mesh, 5×5×5 k-mesh for the density and further k-points of its own for the field's response): 5.8 min on 16 vCPUs (Intel Xeon 6975P-C).", "phono3py and FourPhonon, phonon Boltzmann transport with three-phonon scattering and randomly sampled four-phonon processes, after a fit of force constants to given forces (34 atoms, 225 three-phonon q-points): 8.2 min on 16 vCPUs (AMD EPYC).", "Together these used 20 vCPU-hours."]}}